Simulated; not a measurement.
{"formula": "Zr3TiO8", "space_group": "I-42m", "property": "orbital make-up of the electronic states", "method": {"name": "r²SCAN, with Löwdin's projections of the states", "program": "our DFT code", "known_error": "In our tests on 61 crystals, our DFT code and VASP agreed within 0.05 eV on a centre and 1 point on a share nine times in ten, but another choice of orbitals often changes a share by 10 to 60% of itself, and typically moves a centre by 0.1 eV, or by 0.3 for an early metal's d and 0.7 for a metal's p."}, "notes": ["Our DFT code projects the states on free atoms' orbitals, made orthogonal by Löwdin's method, and our own script averages over energy, so counts and shares are approximate.", "A shell's centre is the mean energy of the middle 80% of its filled states, over all its element's atoms, and its marks are the means around their 10% and 90% points. Its count includes its share of the bonds, so a formally empty shell has one too.", "What a shell has below the lowest energy that is counted, as in the 2s bands of N, O and F, is left out, so its count can be short.", "Energies are from the valence-band top, and states are counted down to −12 eV. A shell may have gaps between its marks, so its centre is a mean and needn't be a level. Weight in a distant band can pull a mark far out, and the centre too.", "The shares of the highest filled and the lowest empty state are means over any states that are degenerate with them. Those within 0.3 eV can differ, since a flatter band nearby can outweigh that state.", "The rest of the states lies in shells that aren't named, such as most elements' outer s, or in no orbital, as between the atoms. Most metals' empty p shells aren't projected on, so their neighbours' counts and shares take in part of that weight.", "The remaining notes are on the crystal's structure and ground state.", "In a wide-gap oxide of Ti, V, Nb, Ta, Mo or W, the gap in r²SCAN is typically 0 to 15% below the measured edge of absorption, by our tests."], "values": {"filled_shells": {"Zr 4d": {"electrons_per_atom": 1.7, "centre_eV": -3.27, "lower_mark_eV": -4.5, "upper_mark_eV": -1.2}, "Ti 3d": {"electrons_per_atom": 2.0, "centre_eV": -2.92, "lower_mark_eV": -4.3, "upper_mark_eV": -1.3}, "O 2p": {"electrons_per_atom": 4.9, "centre_eV": -2.28, "lower_mark_eV": -4.2, "upper_mark_eV": -0.5}}, "shares_within_0.3_eV_of_the_valence_band_top_percent": {"O 2p": 95, "Zr 4d": 3, "the rest": 2}, "shares_within_0.3_eV_of_the_conduction_band_bottom_percent": {"Ti 3d": 74, "Zr 4d": 15, "O 2p": 9, "the rest": 2}, "shares_of_the_highest_filled_state_percent": {"O 2p": 99, "the rest": 1}, "shares_of_the_lowest_empty_state_percent": {"Ti 3d": 81, "Zr 4d": 11, "O 2p": 7, "the rest": 2}}, "structure": {"cell": {"a": 5.041, "c": 10.462}, "sites": [["Zr", "2a", 0, 0, 0], ["Zr", "4d", 0, 0.5, 0.25], ["Ti", "2b", 0, 0, 0.5], ["O", "8i", 0.2073, 0.2073, 0.1572], ["O", "8i", 0.2222, 0.2222, 0.4085]], "relaxed_in": "r²SCAN", "starting_structure": "a calculated one from the Materials Project"}, "ground_state": {"method": "r²SCAN", "program": "our DFT code", "energy_above_hull_meV_per_atom": 22, "magnetic_order": "none"}, "run_times": {"this_property": ["Our DFT code, r²SCAN single point with density of states (12 atoms, 6×6×6 k-mesh, 12×12×12 k-mesh for the density of states): 13 s on 16 vCPUs (AMD EPYC)."]}}